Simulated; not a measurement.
{"formula": "Sr2SiO4", "space_group": "Pnma", "property": "Seebeck coefficient against doping and temperature", "of": {"carriers": "holes"}, "method": {"name": "Boltzmann equation at a constant relaxation time, on HSE06's bands with spin–orbit coupling, as our own script fitted them to its levels and r²SCAN's", "program": "The DFT code and BoltzTraP2 26.3.1", "known_error": "In our only tests with gaps over 1 eV in r²SCAN, on three oxides and TiCoSb, whose gaps reach 2.2 eV, it fell short of all 14 measured coefficients, typically by a third. Our checks add no k-points between the lines that a note describes, so a value can occasionally be off by several times what they show, above all where many bands cross near an edge, as in a supercell."}, "notes": ["Each mass is that of one parabolic band with as many holes and the same conductivity or Seebeck coefficient.", "The values without an axis are for grains of all orientations side by side.", "While one sign of carrier conducts, the coefficient depends on how the relaxation time changes with energy, and not on its length. The second set of values has scattering in proportion to the density of states, which in doped crystals missed measurements by more, nearly always falling short, and sometimes had the wrong sign.", "Doping only moves the Fermi level in the static crystal's bands, which is crude at 10²¹ per cm³. Phonon drag and polarons are left out, and whether the crystal can be so doped or so heated isn't calculated.", "The remaining notes are on the crystal's structure and ground state.", "A real form can lie above another if it is made at high pressure or temperature. DFT can also misrank two forms, as r²SCAN puts rutile above anatase, and hcp Co above bcc.", "The gap in r²SCAN is typically 20 to 30% too narrow, by our tests."], "caution": "Some of these results are doubtful; see the notes after them.", "structure": {"cell": {"a": 7.075, "b": 5.603, "c": 9.818}, "sites": [["Sr", "4c", 0.0036, 0.25, 0.1964], ["Sr", "4c", 0.3449, 0.25, 0.925], ["Si", "4c", 0.2788, 0.25, 0.5796], ["O", "4c", 0.0072, 0.25, 0.9262], ["O", "4c", 0.1838, 0.25, 0.4263], ["O", "8d", 0.1986, 0.0121, 0.6553]], "relaxed_in": "r²SCAN", "starting_structure": "a calculated one from the Materials Project"}, "values": {"net_doping_per_cm3": [1e+18, 1e+19, 1e+20, 1e+21], "seebeck_coefficient_microvolt_per_K": {"300 K": [656, 459, 272, 132], "600 K": [777, 579, 382, 197], "900 K": [826, 628, 430, 236]}, "seebeck_coefficient_with_scattering_by_density_of_states_microvolt_per_K": {"300 K": [564, 366, 176, 37], "600 K": [680, 482, 286, 114], "900 K": [748, 550, 353, 166]}, "seebeck_coefficient_by_axis_microvolt_per_K": {"a": {"300 K": [680, 483, 299, 159], "600 K": [801, 603, 406, 216], "900 K": [838, 640, 442, 245]}, "b": {"300 K": [631, 433, 244, 101], "600 K": [748, 550, 353, 173], "900 K": [811, 613, 415, 226]}, "c": {"300 K": [673, 476, 287, 135], "600 K": [781, 582, 385, 196], "900 K": [824, 626, 427, 232]}}, "conductivity_over_relaxation_time_1e18_per_ohm_m_s": {"300 K": [0.01, 0.1, 0.99, 8.4], "600 K": [0.0074, 0.074, 0.73, 6.6], "900 K": [0.0057, 0.057, 0.57, 5.3]}, "conductivity_over_relaxation_time_by_axis_1e18_per_ohm_m_s": {"a": {"300 K": [0.0093, 0.093, 0.92, 9.4], "600 K": [0.0085, 0.085, 0.85, 8.3], "900 K": [0.0071, 0.071, 0.71, 6.8]}, "b": {"300 K": [0.014, 0.14, 1.3, 8.9], "600 K": [0.008, 0.079, 0.77, 6.4], "900 K": [0.0055, 0.055, 0.54, 4.9]}, "c": {"300 K": [0.0073, 0.073, 0.73, 6.9], "600 K": [0.0058, 0.058, 0.58, 5.3], "900 K": [0.0045, 0.045, 0.44, 4.2]}}, "fermi_level_below_the_valence_band_top_eV": {"300 K": [-0.13, -0.07, 0.0, 0.09], "600 K": [-0.33, -0.21, -0.09, 0.04], "900 K": [-0.56, -0.38, -0.2, -0.02]}, "conductivity_mass_in_electron_masses": {"300 K": [2.8, 2.8, 2.9, 3.4], "600 K": [3.8, 3.8, 3.8, 4.2], "900 K": [4.9, 5.0, 5.0, 5.3]}, "seebeck_mass_in_electron_masses": {"300 K": [3.5, 3.5, 3.8, 5.1], "600 K": [4.5, 4.5, 4.5, 4.7], "900 K": [4.4, 4.4, 4.4, 4.3]}, "highest_power_factor_over_relaxation_time_1e10_W_per_m_K2_s": {"300 K": 15, "600 K": 26, "900 K": 29}, "doping_at_that_power_factor_per_cm3": {"300 K": 1e+21, "600 K": 1e+21, "900 K": 1e+21}, "seebeck_coefficient_at_that_power_factor_microvolt_per_K": {"300 K": 132, "600 K": 197, "900 K": 236}, "gap_of_these_bands_eV": 6.24}, "ground_state": {"method": "r²SCAN", "program": "dft", "energy_above_hull_meV_per_atom": 6, "magnetic_order": "none"}, "notes_on_the_results": {"notes": ["The bands are r²SCAN's, corrected by a fit to HSE06's own levels at 36 k-points. Near the edges the fit misses a point that is left out of it by about 1 meV, on average.", "The bands have a gap of 6.24 eV, against a gap of 5.33 eV in r²SCAN with spin–orbit coupling.", "Within 0.3 eV of their top, the valence bands have maxima at Γ (one valley), at the zone-boundary point k = (0, 0.5, 0.5) (one valley, shared by 2 bands, 0.09 eV lower), at Γ (one valley, 0.10 eV lower), at the zone-boundary point k = (0.5, 0, 0) (one valley, 0.13 eV lower) and further off at other points. Here k is in the reciprocal axes of the conventional cell. Valleys with a barrier of under 15 meV between them count as one. Where two bands cross, the interpolation can make the crossing look like a valley.", "The sums count the calculated bands' states within 1.2 eV of the band edges, with BoltzTraP2's limit on the Fermi function's argument (fd._FD_XMAX) set to 60. For the second set, our script finds the mean squared velocity at each energy in bins of 0.005 meV, on up to eight randomly shifted k-meshes.", "BoltzTraP2 interpolated the bands from 289 k-points that symmetry leaves distinct, and misses further points near the edges by about 1 meV. The crystal's lattice planes lie up to 9.8 Å apart, so each k-point near a band edge was put on a line of 12 across the zone, at right angles to those planes. As a check, the sums were repeated with lines of half as many, and with a Fourier series that is smoother from one line to the next, each time with other random shifts. That changes the given tables of Seebeck coefficients and conductivities by 4% or less, with a coefficient's size taken as at least 86 μV/K and at most 500.", "The highest power factor is sought among the dopings of 10¹⁷ to 10²¹ per cm³ that give the coefficient the carriers' own sign, and leave the Fermi level within 0.5 eV of the gap. At 300, 600 and 900 K it is still rising at one of those limits.", "The remaining notes are on the crystal's structure and ground state.", "The crystal lies 6 meV per atom above another structure of this formula, one from the Materials Project in space group P2_1/c."]}, "run_times": {"this_property": ["r²SCAN+SOC single point with band energies, 7 runs (28 atoms, 24 k-points): from 20 s (bands at 6 k-points) to 5.5 min (bands at 66 k-points) on 16 vCPUs, summing to 13 min.", "Gaussian-process model of a hybrid's correction to the bands, 3 runs: 1 to 2 s each on 4 vCPUs, summing to 4 s.", "HSE06+SOC single point with band energies, 4 runs (28 atoms, 12 k-points, light settings): from 84 s (bands at 6 k-points) to 2.9 min (bands at 9 k-points) on 32 vCPUs, summing to 7.7 min.", "BoltzTraP2, band interpolation and Boltzmann transport, 3 runs (28 atoms, 19 bands): from 28 s (186 irreducible k-points) to 33 s (289 irreducible k-points) on 4 vCPUs (AMD EPYC), summing to 93 s.", "BoltzTraP2, band interpolation and search for valleys (28 atoms, 19 bands, 97 irreducible k-points): 3 s on 4 vCPUs (AMD EPYC).", "Together these used 7.7 vCPU-hours."]}}